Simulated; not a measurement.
{"formula": "PbSe", "space_group": "Fm-3m", "property": "a calculation that gave no result", "of": {"calculation": "a search for hops in a learned potential", "settings": {"ion": "Se", "by": "interstitial"}}, "method": {"name": "a search for hops in a learned potential, for the crystal as relaxed in r²SCAN+rVV10", "program": "UPET 0.3.1, and the DFT code"}, "notes": ["The remaining notes are on the crystal's structure and ground state.", "Without spin–orbit coupling, the gap in r²SCAN+rVV10 of a compound of Pb, Bi or Po can be far wider than the real one, as it is in PbTe and Bi₂Te₃.", "With spin–orbit coupling a gap in r²SCAN+rVV10 is usually too narrow, so it needn't be nearer the real one than the gap without."], "structure": {"cell": {"a": 6.14}, "sites": [["Pb", "4a", 0, 0, 0], ["Se", "4b", 0.5, 0.5, 0.5]], "relaxed_in": "r²SCAN+rVV10", "starting_structure": "a measured one from the Crystallography Open Database"}, "ground_state": {"method": "r²SCAN+rVV10", "program": "dft", "energy_above_hull_meV_per_atom": 0, "magnetic_order": "none"}, "notes_on_the_results": {"notes": ["No barrier is given for interstitial Se, since the learned potential PET-MAD lets the extra Se bond to another, as a neutral atom would and an ion wouldn't, so it may have missed the ion's own hops. So DFT had no sound path to calculate. The search ran in the learned potential PET-MAD, in a supercell of 54 atoms that repeats every 13.0 Å, with the crystal's lattice held. The interstitial and its saddles were then relaxed again in a cell of 324 atoms (22.6 Å), whose energies are given. The potential has no notion of charge. The interstitial can rest in several forms. Form A is a pair of Se atoms 2.34 Å apart that share one Se site. Form B, which is 0.47 eV higher, is at (0.25, 0.25, 0.25), with 4 Pb at 2.82 Å and 4 Se at 3.06 to 3.12 Å. Energies are counted from the interstitial's lowest form. The interstitial's lowest hops are one from form A to form A, in which the interstitial only turns in place, 2 atoms moving by 1.18 and 1.16 Å, with its saddle at 0.12 eV; one from form A to form A, in which 3 atoms move together, by 2.00, 1.18 and 1.17 Å, at 0.22 eV. Of 5 candidate hops, 2 were followed to a saddle. As the potential relaxes them, without DFT, the hops that it followed to a saddle cross the crystal in all three directions at 0.22 eV. That figure doesn't count as a value. Every barrier, place, length and energy here, but the perfect crystal's, comes from structures that the learned potential relaxed and DFT didn't. In the supercell the potential has 0.15 eV for the saddle that limits its own easiest path, and on the same structures, with no atom moved, a second potential, PET-OMat, has 0.00 eV.", "The remaining notes are on the crystal's structure and ground state.", "An estimate puts this formula's other structure higher. It rests on a stored DFT result in the DFT code's r²SCAN+rVV10."]}, "run_times": {"this_calculation": ["The learned potential PET-MAD, relaxations and nudged elastic bands for an interstitial's hops (55 atoms, at least 2 paths, minima and saddles relaxed again with 325 atoms): 94 s on 16 vCPUs (AMD EPYC)."]}}